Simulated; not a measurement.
{"formula": "AgZnAl", "space_group": "Imm2", "property": "Bader charges", "method": {"name": "r²SCAN, with Bader's analysis of the density", "program": "our DFT code", "known_error": "In our tests on over 100 crystals, our DFT code's and VASP's mean charges of an element differed by 0.01 e in the median, and by about 0.3 e at most, in perchlorates, where our DFT code's match a calculation with all the electrons."}, "notes": ["A Bader charge is not an oxidation state: in a salt it's usually smaller, and in an alloy it also counts how the atoms share the space.", "Our own script averages the atoms' charges, and gives any maximum of the density on a bond between two like atoms of a non-metal or metalloid to those atoms.", "Electrons between the atoms, as in an electride, count as an atom's unless the density has a maximum there."], "structure": {"cell": {"a": 3.074, "b": 3.787, "c": 8.122}, "sites": [["Ag", "2a", 0, 0, 0], ["Zn", "2a", 0, 0, 0.3327], ["Al", "2a", 0, 0, 0.667]], "relaxed_in": "r²SCAN", "starting_structure": "a calculated one from the Alexandria database"}, "values": {"mean_charges_e": {"Ag": -0.83, "Zn": -0.14, "Al": 0.97}, "mean_basin_volumes_Å3": {"Ag": 20.2, "Zn": 15.3, "Al": 11.7}}, "ground_state": {"method": "r²SCAN", "program": "our DFT code", "energy_above_hull_meV_per_atom": 46, "magnetic_order": "none"}, "notes_on_the_results": {"notes": ["The remaining notes are on the crystal's structure and ground state.", "Another structure of this formula, one from Alexandria in space group P3m1, lies 8 meV per atom below the crystal."]}, "run_times": {"this_property": ["Our DFT code, r²SCAN single point with Bader charges (3 atoms, 4,608 k-points): 61 s on 4 vCPUs (Intel Xeon)."]}}